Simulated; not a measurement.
{"formula": "C15H12CdN4O4", "space_group": "P-1", "property": "relaxed structure and formation energy", "method": {"name": "r²SCAN+rVV10", "program": "dft", "known_error": "On molecular and organic crystals with hydrogen in our tests, none with a Hubbard U, it put 14 formation energies 0.1 eV per atom below their measured enthalpies, and made volumes 5% too small, on average. Its competing phases and elements may have used any of our builds. Put on one zero, their energies agreed within 0.13 meV per atom in nine of ten, but about one magnetic run in fifty ended in another state."}, "notes": ["The hull is built from a list of measured and predicted phases of these elements, in the same method. Most of those were relaxed by a learned potential and then loosely by DFT, which in a few left the potential's cell as it was.", "The formation energy leaves out zero-point energy, which matters with so much hydrogen.", "An organic compound can lie far above the hull and still keep, since its bonds change only over high barriers.", "The groups are judged by their atoms' distances, and leave out bonds to metals.", "A label such as C1 counts that element's sites, in the structure's order.", "The formation energy is relative to hcp Cd, graphite, O₂ molecules, N₂ molecules and H₂ molecules.", "Our list of phases has no other structure of this formula, so none was compared.", "The gap in r²SCAN+rVV10 is typically 20 to 30% too narrow, by our tests."], "caution": "Some of these results are doubtful; see the notes after them.", "values": {"formation_energy_eV_per_atom": -0.253, "energy_above_hull_meV_per_atom": 195, "cohesive_energy_eV_per_atom": 5.13, "band_gap_eV": 3.4, "gap_is_direct": false, "least_direct_gap_eV": 3.44, "density_g_per_cm3": 1.99, "volume_Å3_per_atom": 9.86, "magnetic_order": "none", "covalent_groups_of_non_metals_per_formula_unit": {"C7H8N4": 1, "C8H4O4": 1}, "dimensions_of_bonding": 3, "is_polar": false, "nearest_neighbours_Å": {"C–H": 1.08, "C–O": 1.26, "C–N": 1.32, "C–C": 1.36, "Cd–O": 2.25}, "neighbours": {"Cd": "4 O at 2.25 to 2.47 Å and 2 N at 2.28 and 2.35 Å", "C1": "2 H at 1.09 Å (109° apart) and 2 N at 1.45 Å (N–C–N 113°)", "C2, C6, C8 and C10": "1 H at 1.08 Å, 1 C at 1.36 to 1.37 Å and 1 N at 1.38 Å (C–C–N 105 to 110°)", "C3 and C12": "2 O at 1.26 to 1.27 Å (123 to 124° apart) and 1 C at 1.50 Å", "C4 and C5": "1 H at 1.08 Å and 2 N at 1.32 to 1.35 Å (N–C–N 110 to 111°)", "C7 and C14": "3 C at 1.39 to 1.50 Å", "C9, C11, C13 and C15": "1 H at 1.08 to 1.09 Å and 2 C at 1.39 to 1.40 Å (C–C–C 120 to 121°)", "O1, O2, O3 and O4": "1 C at 1.26 to 1.27 Å and 1 Cd at 2.25 to 2.47 Å (C–O–Cd 89 to 126°)", "N1 and N2": "3 C at 1.35 to 1.45 Å", "N3 and N4": "2 C at 1.32 to 1.38 Å (106° apart) and 1 Cd at 2.28 to 2.35 Å", "H1, H2, H3, H4, H5, H6, H7, H8, H9, H10, H11 and H12": "1 C at 1.08 to 1.09 Å"}, "shortest_distances_of_other_pairs_Å": {"Cd–C": 2.75}, "lowest_mixture_of_other_formulas": [{"formula": "NH4CH2O2N", "space_group": "Ibam", "share_of_atoms": 0.458, "formation_energy_eV_per_atom": -0.731, "structure_is_from": "the Materials Project"}, {"formula": "C", "share_of_atoms": 0.375}, {"formula": "NH3", "space_group": "P2_13", "share_of_atoms": 0.111, "formation_energy_eV_per_atom": -0.365, "structure_is_from": "the Materials Project"}, {"formula": "CdO", "space_group": "Fm-3m", "share_of_atoms": 0.056, "formation_energy_eV_per_atom": -1.313, "structure_is_from": "the Materials Project"}], "energy_above_that_mixture_meV_per_atom": 195}, "structure": {"cell": {"a": 7.756, "b": 9.366, "c": 10.829, "alpha": 101.54, "beta": 104.4, "gamma": 104.11}, "sites": [["Cd", "2i", 0.2189, 0.3363, 0.3532], ["C", "2i", 0.0704, 0.4279, 0.8331], ["C", "2i", 0.1354, 0.1947, 0.7135], ["C", "2i", 0.1306, 0.8439, 0.8114], ["C", "2i", 0.1426, 0.347, 0.0404], ["C", "2i", 0.1619, 0.3925, 0.6297], ["C", "2i", 0.1783, 0.1613, 0.5984], ["C", "2i", 0.3218, 0.9257, 0.9087], ["C", "2i", 0.3365, 0.5657, 0.0462], ["C", "2i", 0.348, 0.0454, 0.0186], ["C", "2i", 0.3843, 0.5357, 0.1664], ["C", "2i", 0.3639, 0.891, 0.3917], ["C", "2i", 0.3815, 0.6827, 0.5045], ["C", "2i", 0.4219, 0.0417, 0.3878], ["C", "2i", 0.4407, 0.8474, 0.5035], ["C", "2i", 0.4747, 0.8801, 0.8907], ["O", "2i", -0.0014, 0.8999, 0.8149], ["O", "2i", 0.1074, 0.7174, 0.7305], ["O", "2i", 0.2409, 0.5918, 0.4112], ["O", "2i", 0.4751, 0.6433, 0.5976], ["N", "2i", 0.1271, 0.3426, 0.7322], ["N", "2i", 0.1819, 0.4443, 0.9668], ["N", "2i", 0.1945, 0.2857, 0.547], ["N", "2i", 0.2625, 0.399, 0.1614], ["H", "2i", 0.0268, 0.2419, 0.0024], ["H", "2i", 0.0754, 0.6281, 0.1777], ["H", "2i", 0.0833, 0.5407, 0.8172], ["H", "2i", 0.1072, 0.1265, 0.7799], ["H", "2i", 0.1625, 0.5051, 0.6206], ["H", "2i", 0.1977, 0.057, 0.5496], ["H", "2i", 0.228, 0.0776, 0.0335], ["H", "2i", 0.259, 0.8046, 0.3073], ["H", "2i", 0.3602, 0.0736, 0.3004], ["H", "2i", 0.3957, 0.6592, 0.0099], ["H", "2i", 0.4534, 0.787, 0.8051], ["H", "2i", 0.4952, 0.6039, 0.2563]], "relaxed_in": "r²SCAN+rVV10", "before_relaxation": {"source": "a measured one from the Crystallography Open Database", "space_group": "P-1", "cell": {"a": 8.005, "b": 9.659, "c": 10.952, "alpha": 101.18, "beta": 105.39, "gamma": 105.4}, "sites": [["Cd", "2i", 0.2193, 0.3448, 0.352], ["C", "2i", 0.0634, 0.4135, 0.827], ["C", "2i", 0.1306, 0.1965, 0.7006], ["C", "2i", 0.1307, 0.8383, 0.811], ["C", "2i", 0.1396, 0.3449, 0.0388], ["C", "2i", 0.161, 0.3955, 0.6298], ["C", "2i", 0.1737, 0.1722, 0.5888], ["C", "2i", 0.3233, 0.924, 0.9087], ["C", "2i", 0.3309, 0.5537, 0.039], ["C", "2i", 0.3543, 0.0471, 0.0125], ["C", "2i", 0.3794, 0.5315, 0.1595], ["C", "2i", 0.38, 0.8886, 0.3888], ["C", "2i", 0.3943, 0.6887, 0.5056], ["C", "2i", 0.431, 0.0359, 0.3855], ["C", "2i", 0.4482, 0.8505, 0.5038], ["C", "2i", 0.4705, 0.8775, 0.8968], ["O", "2i", 0.0061, 0.8955, 0.8064], ["O", "2i", 0.1026, 0.7088, 0.7397], ["O", "2i", 0.2579, 0.5956, 0.4114], ["O", "2i", 0.4888, 0.6556, 0.6005], ["N", "2i", 0.1242, 0.3389, 0.7266], ["N", "2i", 0.1778, 0.4339, 0.9616], ["N", "2i", 0.1922, 0.2973, 0.544], ["N", "2i", 0.2585, 0.3995, 0.1593], ["H", "2i", 0.041, 0.2558, 0.0101], ["H", "2i", 0.0622, 0.6451, 0.1861], ["H", "2i", 0.0638, 0.5107, 0.8156], ["H", "2i", 0.1095, 0.1296, 0.75], ["H", "2i", 0.1641, 0.4909, 0.6241], ["H", "2i", 0.1885, 0.0844, 0.5483], ["H", "2i", 0.257, 0.0789, 0.0211], ["H", "2i", 0.2989, 0.8138, 0.313], ["H", "2i", 0.3834, 0.0588, 0.3077], ["H", "2i", 0.3898, 0.6343, 0.0136], ["H", "2i", 0.4509, 0.7955, 0.8275], ["H", "2i", 0.4794, 0.5958, 0.2321]]}}, "measured": ["Measured at 293 K: a = 8.005 Å, b = 9.659 Å, c = 10.952 Å, α = 101.18°, β = 105.39° and γ = 105.40° (Zhang et al., Dalton transactions, 2012; COD 7018450). The relaxed volume is 5.9% smaller. In the measured cell, the relaxed fractional coordinates put every atom but H within 0.17 Å of its measured place, and every H within 0.34 Å. A measured place of H is often rough, above all where it was found with X-rays, which hardly see H and put it too near the atom that it is bonded to."], "notes_on_the_results": {"notes": ["DFT reaches this structure both by itself and after a learned potential has taken the relaxation's first steps. No distortion of lower symmetry was looked for, except any that an order of spins or orbitals brings, so the crystal may be unstable against one.", "Its volume ends 6% smaller than in the measured structure from which it began.", "No moments survive from a start with parallel spins.", "The band gap is indirect, from the zone-boundary point k = (0, 0, 0.5) to the zone-boundary point k = (0.5, −0.5, 0). The least direct gap lies at a point near k = (0.27, 0.14, 0.27). Here k is in the reciprocal axes of the conventional cell."]}, "run_times": {"relaxation_and_ground_state": ["The learned potential PET-MAD, first guess at the structure, which DFT may not use (72 atoms): 32 s on 4 vCPUs (Intel Xeon).", "r²SCAN+rVV10 single point, 3 runs (72 atoms): from 21 s (18 k-points, spin-polarised) to 25 s (60 k-points) on 16 vCPUs (AMD EPYC), summing to 68 s.", "r²SCAN+rVV10 relaxation, 2 runs (72 atoms): 27 s (12 k-points, 10 steps) and 42 s (18 k-points, 12 steps) on 16 vCPUs (AMD EPYC).", "r²SCAN+rVV10 single point with band energies, 3 runs (72 atoms, 18 k-points): from 22 s (bands at 30 k-points) to 43 s (bands at 87 k-points) on 16 vCPUs (AMD EPYC), summing to 1.7 min.", "Together these used 65 vCPU-minutes."]}}